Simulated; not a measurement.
{"material": "TiP on 4H-SiC(0001)", "family": "contacts to silicon carbide", "design": {"semiconductor": "4H-SiC", "face": "(0001)", "contact": "TiP"}, "name": "TiP on 4H-SiC(0001)", "semiconductor": "4H-SiC", "semiconductor_face": "(0001)", "contact": "TiP", "contact_structure": "relaxed from COD 9008969", "contact_space_group": "P6_3/mmc", "spin": "none, so any magnetic order is left out", "terminating_element": null, "segregated_element": null, "method": "Periodic cells of alternating semiconductor and contact, each with two interfaces and its own orientation of the contact, which takes the strain. The learned potential PET-MAD chose each cell's endings and arrangement. Our DFT code then relaxed all but the semiconductor's middle in r²SCAN (PAW, 480 eV). A barrier joins r²SCAN's Fermi level to the bulk's HSE06 band edges through the electrostatic potential in that middle, with spin–orbit coupling in the valence edge. It is the named face's, and the interface energy is the mean of that face's and the opposite one's. The interface energy is against the bulk semiconductor and the strained contact, whose strain energy is the learned potential's, at the chemical potentials given, which are in the middle of any range that is left free, and against the pure element for any added atoms. That with no reservoir has each cell at the potentials that favour it least, of those that the two crystals allow. A relaxation has settled once its forces are under 0.12 eV/Å and the next step promises under 0.03 eV, or once they are under 0.35 eV/Å and two steps have gained under 0.03 eV.", "check_against_measurements": {"summary": "This method failed its comparison with measurements on such contacts. Against 8 published barriers of cleanly laid or reacted contacts on bare 6H-SiC, it was 0.39 eV off (root mean square), and 0.18 eV too high on average. Seven more, on oxygen-covered 3C-SiC, were 0.71 eV too low. Over all 15, the difference between two contacts was 0.51 eV off, which is worse than the 0.41 eV of predicting none, and had the right sign in only 12 of 23 pairs that differ by 0.2 eV or more. Most compounds, and interface energies, are unchecked. The calculated gaps are 0.11 to 0.14 eV under the measured ones in Hara's thesis (Kyoto University). So these values are this method's, and aren't known to be a real contact's.", "properties": {}}, "notes": ["on this polar face the barrier is rough, as the potential's slope in the semiconductor's middle is followed in a straight line to the face", "every interface is clean and at 0 K; the search lets the outer 3 to 4 Å of each crystal mix, which for a reactive metal can take up most or all of the contact, as that may be only 11 Å thick", "the search is short and can miss the lowest arrangement, and the barriers have no image lowering or band bending", "the k-mesh is shifted to leave out the zone's centre, so states at a band's very edge aren't sampled; a negative barrier means that the Fermi level lies in the band, and its size is rough", "VASP supplied the band edges' small steps from the k-mesh to the true extrema, and the spin–orbit shift", "the search could add or remove outer atoms, so the element that meets the contact needn't be the one that usually ends this face"], "electron_barrier_eV": 0.93, "hole_barrier_eV": 2.2, "hse06_band_gap_eV": 3.14, "interface_energy_J_per_m2": 2.25, "interface_energy_with_no_reservoir_J_per_m2": 2.32, "values_are": "means over the cells", "cells_without_a_result": 0, "barrier_standard_error_eV": 0.19, "barrier_standard_error_is": "from the 0.27 eV by which such a contact's cells usually scatter", "chemical_potentials_against_the_elements_eV": {"Si": -0.36, "C": -0.36, "Ti": -1.32, "P": -1.32}, "cells": [{"contact_face": "(0001)", "contact_strains_percent": [1.6, 1.6], "area_angstrom2": 32.8, "formula": "C36P18Si36Ti18", "electron_barrier_eV": 1.07, "hole_barrier_eV": 2.06, "interface_energy_J_per_m2": 2.17, "rough_electron_barrier_at_the_opposite_face_eV": 1.81, "k_mesh": [6, 6, 1], "largest_force_eV_per_angstrom": 0.056, "relaxation_settled": true, "thickest_mixed_layer_angstrom": 0.0, "contact_atoms": 36, "contact_atoms_over_3.6_angstrom_from_the_semiconductors": 26, "structure_from_the_learned_potential": {"lattice_angstrom": [[6.152, 0.0, 0.0], [-3.076, 5.327, 0.0], [-0.51, 2.658, 40.468]], "species": ["Ti", "Ti", "Ti", "P", "P", "P", "Ti", "Ti", "Ti", "C", "C", "C", "C", "Si", "Si", "Si", "Si", "C", "C", "C", "C", "Si", "Si", "Si", "Si", "C", "C", "C", "C", "Si", "Si", "Si", "Si", "C", "C", "C", "C", "Si", "Si", "Si", "Si", "C", "C", "C", "C", "Si", "Si", "Si", "Si", "C", "C", "C", "C", "Si", "Si", "Si", "Si", "C", "C", "C", "C", "Si", "Si", "Si", "Si", "C", "C", "C", "C", "Si", "Si", "Si", "Si", "C", "C", "C", "C", "Si", "Si", "Si", "Si", "P", "P", "P", "Ti", "Ti", "Ti", "P", "P", "P", "Ti", "Ti", "Ti", "P", "P", "P", "Ti", "Ti", "Ti", "P", "P", "P", "Ti", "Ti", "Ti", "P", "P", "P"], "cartesian_positions_angstrom": [[3.585, 0.869, -14.922], [-2.573, 4.446, -14.922], [0.527, 2.663, -14.922], [-0.484, 0.875, -13.547], [-0.518, 4.464, -13.547], [2.54, 2.641, -13.547], [-1.538, 2.66, -12.415], [1.54, 4.437, -12.24], [1.539, 0.884, -12.053], [1.517, 2.657, -10.425], [3.08, 0.017, -10.426], [-3.065, 5.309, -10.426], [-1.538, 2.663, -10.35], [-0.023, 1.774, -9.788], [3.088, 1.791, -9.788], [-1.531, 4.418, -9.786], [1.535, 4.436, -9.729], [3.068, 1.776, -7.877], [-1.535, 4.442, -7.876], [0.001, 1.767, -7.877], [1.536, 4.437, -7.858], [1.537, 0.886, -7.247], [4.61, 0.894, -7.246], [-0.006, 3.543, -7.245], [3.083, 3.548, -7.245], [-0.0, 3.549, -5.349], [1.538, 0.887, -5.348], [3.077, 3.551, -5.349], [4.612, 0.888, -5.349], [1.538, 4.439, -4.727], [3.075, 1.775, -4.726], [-1.538, 4.439, -4.726], [-0.0, 1.774, -4.725], [1.538, 4.44, -2.836], [3.076, 1.776, -2.836], [-1.538, 4.44, -2.836], [0.0, 1.776, -2.836], [0.0, 0.0, -2.205], [-1.538, 2.664, -2.205], [3.076, 0.0, -2.205], [1.538, 2.664, -2.205], [0.0, 0.0, -0.312], [-1.538, 2.664, -0.312], [3.076, 0.0, -0.312], [1.538, 2.664, -0.312], [1.538, 4.44, 0.312], [3.076, 1.776, 0.312], [-1.538, 4.44, 0.312], [0.0, 1.776, 0.312], [1.538, 4.44, 2.199], [3.076, 1.776, 2.199], [-1.538, 4.44, 2.199], [0.0, 1.776, 2.199], [0.0, 3.552, 2.83], [1.538, 0.888, 2.83], [3.076, 3.552, 2.83], [4.614, 0.888, 2.83], [-0.003, 3.553, 4.73], [1.541, 0.892, 4.73], [3.076, 3.553, 4.728], [4.616, 0.886, 4.73], [1.537, 4.435, 5.348], [3.082, 1.778, 5.348], [-1.542, 4.445, 5.348], [0.0, 1.777, 5.347], [0.001, 1.778, 7.244], [-1.55, 4.458, 7.246], [1.531, 4.422, 7.246], [3.098, 1.78, 7.245], [0.001, 5.329, 7.852], [1.549, 2.638, 7.87], [3.048, 5.335, 7.87], [-1.518, 2.688, 7.87], [0.0, 5.329, 9.747], [1.57, 2.594, 9.781], [6.073, 0.013, 9.782], [-1.491, 2.73, 9.781], [3.168, 1.767, 10.371], [1.484, 4.369, 10.372], [-1.574, 4.527, 10.373], [0.0, 1.78, 10.485], [1.089, 3.779, 12.508], [3.87, 1.703, 12.51], [-1.881, 5.147, 12.512], [0.0, 1.766, 13.677], [3.079, 3.542, 14.013], [0.001, 5.318, 14.096], [1.984, 1.78, 15.33], [5.174, 0.043, 15.33], [-1.002, 3.476, 15.33], [1.038, 3.572, 16.681], [-2.03, 5.294, 16.681], [4.072, 1.762, 16.682], [0.001, 5.317, 18.238], [0.002, 1.765, 18.224], [3.077, 3.541, 18.233], [1.026, 3.542, 19.782], [-2.05, 5.32, 19.782], [4.105, 1.768, 19.782], [2.052, 5.318, 21.115], [2.053, 1.766, 21.115], [-1.024, 3.542, 21.115], [0.003, 5.316, 22.446], [0.004, 1.767, 22.445], [3.078, 3.542, 22.445], [1.027, 3.541, 24.006], [-2.048, 5.317, 23.997], [4.103, 1.766, 24.0]]}, "structure_relaxed_in_r2scan": {"lattice_angstrom": [[6.152, 0.0, 0.0], [-3.076, 5.327, 0.0], [-0.509, 2.661, 40.427]], "species": ["Ti", "Ti", "Ti", "P", "P", "P", "Ti", "Ti", "Ti", "C", "C", "C", "C", "Si", "Si", "Si", "Si", "C", "C", "C", "C", "Si", "Si", "Si", "Si", "C", "C", "C", "C", "Si", "Si", "Si", "Si", "C", "C", "C", "C", "Si", "Si", "Si", "Si", "C", "C", "C", "C", "Si", "Si", "Si", "Si", "C", "C", "C", "C", "Si", "Si", "Si", "Si", "C", "C", "C", "C", "Si", "Si", "Si", "Si", "C", "C", "C", "C", "Si", "Si", "Si", "Si", "C", "C", "C", "C", "Si", "Si", "Si", "Si", "P", "P", "P", "Ti", "Ti", "Ti", "P", "P", "P", "Ti", "Ti", "Ti", "P", "P", "P", "Ti", "Ti", "Ti", "P", "P", "P", "Ti", "Ti", "Ti", "P", "P", "P"], "cartesian_positions_angstrom": [[3.579, 0.869, -14.898], [-2.571, 4.45, -14.897], [0.527, 2.662, -14.898], [-0.485, 0.878, -13.528], [-0.524, 4.462, -13.527], [2.542, 2.636, -13.528], [-1.54, 2.659, -12.399], [1.535, 4.435, -12.24], [1.539, 0.881, -12.023], [1.523, 2.658, -10.429], [3.078, 0.013, -10.431], [-3.065, 5.316, -10.429], [-1.538, 2.662, -10.349], [-0.022, 1.78, -9.786], [3.091, 1.79, -9.786], [-1.533, 4.415, -9.786], [1.538, 4.438, -9.735], [3.069, 1.775, -7.874], [-1.535, 4.444, -7.874], [0.002, 1.769, -7.874], [1.537, 4.438, -7.864], [1.537, 0.887, -7.247], [4.611, 0.894, -7.248], [-0.006, 3.545, -7.248], [3.083, 3.548, -7.248], [-0.0, 3.551, -5.348], [1.538, 0.887, -5.346], [3.076, 3.551, -5.348], [4.613, 0.887, -5.348], [1.538, 4.439, -4.73], [3.075, 1.775, -4.729], [-1.538, 4.44, -4.729], [0.001, 1.775, -4.729], [1.538, 4.44, -2.836], [3.076, 1.776, -2.836], [-1.538, 4.44, -2.836], [0.0, 1.776, -2.836], [0.0, 0.0, -2.205], [-1.538, 2.664, -2.205], [3.076, 0.0, -2.205], [1.538, 2.664, -2.205], [0.0, 0.0, -0.312], [-1.538, 2.664, -0.312], [3.076, 0.0, -0.312], [1.538, 2.664, -0.312], [1.538, 4.44, 0.312], [3.076, 1.776, 0.312], [-1.538, 4.44, 0.312], [0.0, 1.776, 0.312], [1.538, 4.44, 2.199], [3.076, 1.776, 2.199], [-1.538, 4.44, 2.199], [0.0, 1.776, 2.199], [0.0, 3.552, 2.83], [1.538, 0.888, 2.83], [3.076, 3.552, 2.83], [4.614, 0.888, 2.83], [-0.004, 3.552, 4.729], [1.54, 0.892, 4.729], [3.076, 3.552, 4.727], [4.616, 0.884, 4.729], [1.536, 4.432, 5.35], [3.083, 1.778, 5.35], [-1.543, 4.444, 5.35], [0.0, 1.776, 5.35], [0.0, 1.776, 7.242], [-1.551, 4.456, 7.243], [1.53, 4.419, 7.244], [3.098, 1.779, 7.243], [-0.0, 5.327, 7.859], [1.548, 2.632, 7.878], [3.044, 5.334, 7.879], [-1.516, 2.688, 7.878], [-0.0, 5.327, 9.746], [1.569, 2.588, 9.784], [6.071, 0.011, 9.785], [-1.488, 2.728, 9.784], [3.171, 1.766, 10.373], [1.482, 4.362, 10.374], [-1.577, 4.525, 10.374], [0.0, 1.776, 10.525], [1.078, 3.769, 12.505], [3.885, 1.704, 12.504], [-1.883, 5.167, 12.506], [-0.001, 1.771, 13.671], [3.076, 3.546, 13.98], [0.004, 5.321, 14.072], [1.98, 1.782, 15.319], [5.174, 0.048, 15.32], [-1.0, 3.477, 15.319], [1.045, 3.58, 16.658], [-2.028, 5.286, 16.657], [4.062, 1.767, 16.657], [0.001, 5.32, 18.227], [0.001, 1.769, 18.196], [3.078, 3.544, 18.22], [1.03, 3.545, 19.755], [-2.049, 5.319, 19.754], [4.102, 1.77, 19.755], [2.05, 5.32, 21.102], [2.054, 1.768, 21.102], [-1.023, 3.544, 21.102], [-0.003, 5.317, 22.446], [0.003, 1.762, 22.444], [3.078, 3.547, 22.445], [1.027, 3.543, 24.009], [-2.049, 5.32, 23.988], [4.104, 1.769, 23.999]]}}, {"contact_face": "(0001)", "contact_strains_percent": [-0.3, -0.3], "area_angstrom2": 73.7, "formula": "C81P41Si81Ti42", "electron_barrier_eV": 0.79, "hole_barrier_eV": 2.34, "interface_energy_J_per_m2": 2.32, "rough_electron_barrier_at_the_opposite_face_eV": 1.07, "k_mesh": [4, 4, 1], "largest_force_eV_per_angstrom": 0.104, "relaxation_settled": true, "thickest_mixed_layer_angstrom": 0.0, "contact_atoms": 83, "contact_atoms_over_3.6_angstrom_from_the_semiconductors": 61, "structure_from_the_learned_potential": {"lattice_angstrom": [[9.227, 0.0, 0.0], [-4.614, 7.991, 0.0], [1.977, 3.177, 40.655]], "species": ["Ti", "Ti", "Ti", "Ti", "Ti", "Ti", "Ti", "P", "P", "P", "P", "P", "P", "P", "Ti", "Ti", "Ti", "Ti", "Ti", "Ti", "Ti", "C", "C", "C", "C", "C", "C", "C", "C", "C", "Si", "Si", "Si", "Si", "Si", "Si", "Si", "Si", "Si", "C", "C", "C", "C", "C", "C", "C", "C", "C", "Si", "Si", "Si", "Si", "Si", "Si", "Si", "Si", "Si", "C", "C", "C", "C", "C", "C", "C", "C", "C", "Si", "Si", "Si", "Si", "Si", "Si", "Si", "Si", "Si", "C", "C", "C", "C", "C", "C", "C", "C", "C", "Si", "Si", "Si", "Si", "Si", "Si", "Si", "Si", "Si", "C", "C", "C", "C", "C", "C", "C", "C", "C", "Si", "Si", "Si", "Si", "Si", "Si", "Si", "Si", "Si", "C", "C", "C", "C", "C", "C", "C", "C", "C", "Si", "Si", "Si", "Si", "Si", "Si", "Si", "Si", "Si", "C", "C", "C", "C", "C", "C", "C", "C", "C", "Si", "Si", "Si", "Si", "Si", "Si", "Si", "Si", "Si", "C", "C", "C", "C", "C", "C", "C", "C", "C", "Si", "Si", "Si", "Si", "Si", "Si", "Si", "Si", "Si", "C", "C", "C", "C", "C", "C", "C", "C", "C", "Si", "Si", "Si", "Si", "Si", "Si", "Si", "Si", "Si", "P", "P", "P", "P", "P", "P", "Ti", "Ti", "Ti", "Ti", "Ti", "Ti", "Ti", "P", "P", "P", "P", "P", "P", "P", "Ti", "Ti", "Ti", "Ti", "Ti", "Ti", "Ti", "P", "P", "P", "P", "P", "P", "P", "Ti", "Ti", "Ti", "Ti", "Ti", "Ti", "Ti", "P", "P", "P", "P", "P", "P", "P", "Ti", "Ti", "Ti", "Ti", "Ti", "Ti", "Ti", "P", "P", "P", "P", "P", "P", "P"], "cartesian_positions_angstrom": [[5.433, 3.683, -15.01], [4.854, 0.196, -15.013], [8.162, 1.437, -15.011], [-3.078, 7.098, -14.943], [2.826, 5.914, -14.861], [2.171, 2.581, -14.862], [-0.389, 4.815, -14.86], [6.15, 1.771, -13.616], [2.97, 0.553, -13.583], [4.182, 7.62, -13.58], [-2.54, 5.132, -13.582], [0.093, 2.846, -13.341], [0.882, 6.48, -13.341], [3.632, 3.977, -13.344], [1.539, 4.436, -12.249], [-1.268, 6.37, -12.062], [1.265, 1.041, -12.061], [4.617, 5.889, -12.071], [4.755, 0.793, -11.903], [7.693, 1.056, -11.898], [6.001, 3.465, -11.899], [0.008, 5.316, -10.438], [3.062, 5.32, -10.438], [1.541, 2.675, -10.437], [-1.527, 7.982, -10.428], [-0.003, 0.016, -10.428], [6.136, 5.317, -10.43], [7.625, 2.654, -10.383], [4.65, 2.611, -10.383], [6.175, 0.056, -10.383], [-1.517, 4.427, -9.796], [3.055, 7.086, -9.797], [-3.078, 7.101, -9.796], [3.073, 1.797, -9.796], [-0.01, 1.836, -9.758], [0.057, 7.077, -9.758], [4.563, 4.399, -9.757], [1.537, 4.437, -9.724], [6.15, 1.773, -9.631], [-3.077, 7.101, -7.902], [-1.544, 4.438, -7.894], [3.078, 7.105, -7.895], [3.077, 1.769, -7.894], [-0.006, 1.781, -7.875], [4.609, 4.429, -7.875], [0.008, 7.101, -7.876], [1.537, 4.438, -7.858], [6.151, 1.773, -7.79], [-1.54, 6.212, -7.258], [4.612, 6.214, -7.257], [1.538, 0.885, -7.258], [-0.01, 3.555, -7.236], [1.546, 6.218, -7.237], [3.075, 3.539, -7.236], [4.602, 0.881, -7.224], [7.698, 0.879, -7.224], [6.152, 3.56, -7.224], [1.541, 6.216, -5.349], [4.608, 0.884, -5.342], [3.076, 3.548, -5.349], [4.614, 6.214, -5.362], [7.695, 0.883, -5.341], [6.152, 3.557, -5.341], [-1.538, 6.215, -5.362], [1.538, 0.886, -5.362], [-0.003, 3.552, -5.349], [3.079, 7.1, -4.719], [6.152, 1.775, -4.722], [4.613, 4.441, -4.721], [-3.076, 7.102, -4.728], [0.003, 1.775, -4.721], [-1.538, 4.443, -4.719], [-0.001, 7.1, -4.721], [3.072, 1.773, -4.72], [1.538, 4.438, -4.722], [3.076, 7.103, -2.836], [6.152, 1.776, -2.836], [4.614, 4.44, -2.836], [-3.076, 7.103, -2.836], [0.0, 1.776, -2.836], [-1.538, 4.44, -2.836], [0.0, 7.103, -2.836], [3.076, 1.776, -2.836], [1.538, 4.44, -2.836], [0.0, 0.0, -2.205], [7.69, 2.664, -2.205], [6.152, 5.327, -2.205], [-1.538, 7.991, -2.205], [1.538, 2.664, -2.205], [0.0, 5.327, -2.205], [1.538, 7.991, -2.205], [4.614, 2.664, -2.205], [3.076, 5.327, -2.205], [0.0, 0.0, -0.312], [7.69, 2.664, -0.312], [6.152, 5.327, -0.312], [-1.538, 7.991, -0.312], [1.538, 2.664, -0.312], [0.0, 5.327, -0.312], [1.538, 7.991, -0.312], [4.614, 2.664, -0.312], [3.076, 5.327, -0.312], [3.076, 7.103, 0.312], [6.152, 1.776, 0.312], [4.614, 4.44, 0.312], [-3.076, 7.103, 0.312], [0.0, 1.776, 0.312], [-1.538, 4.44, 0.312], [0.0, 7.103, 0.312], [3.076, 1.776, 0.312], [1.538, 4.44, 0.312], [3.076, 7.103, 2.199], [6.152, 1.776, 2.199], [4.614, 4.44, 2.199], [-3.076, 7.103, 2.199], [0.0, 1.776, 2.199], [-1.538, 4.44, 2.199], [0.0, 7.103, 2.199], [3.076, 1.776, 2.199], [1.538, 4.44, 2.199], [1.538, 6.215, 2.83], [4.614, 0.888, 2.83], [3.076, 3.552, 2.83], [4.614, 6.215, 2.83], [7.69, 0.888, 2.83], [6.152, 3.552, 2.83], [-1.538, 6.215, 2.83], [1.538, 0.888, 2.83], [0.0, 3.552, 2.83], [1.546, 6.216, 4.725], [4.609, 0.882, 4.726], [3.083, 3.552, 4.735], [4.616, 6.216, 4.734], [7.687, 0.898, 4.726], [6.152, 3.554, 4.733], [-1.538, 6.215, 4.734], [1.534, 0.884, 4.735], [-0.002, 3.559, 4.735], [3.081, 7.116, 5.337], [6.14, 1.776, 5.338], [4.623, 4.444, 5.357], [-3.076, 7.095, 5.357], [-0.001, 1.782, 5.344], [-1.544, 4.446, 5.358], [0.007, 7.095, 5.338], [3.073, 1.774, 5.342], [1.543, 4.44, 5.343], [0.018, 7.079, 7.23], [3.09, 7.135, 7.228], [6.12, 1.775, 7.229], [3.066, 1.768, 7.238], [-0.002, 1.794, 7.24], [1.554, 4.436, 7.238], [4.623, 4.451, 7.276], [-1.548, 4.444, 7.278], [-3.071, 7.093, 7.277], [-1.51, 7.976, 7.838], [7.661, 2.65, 7.839], [3.079, 5.362, 7.836], [1.538, 7.993, 7.845], [1.539, 2.665, 7.874], [0.018, 5.302, 7.87], [4.583, 2.666, 7.87], [0.016, 0.03, 7.869], [-3.074, 5.329, 7.94], [3.086, 5.413, 9.702], [-1.471, 7.944, 9.706], [7.616, 2.632, 9.707], [1.537, 7.994, 9.751], [4.536, 2.666, 9.783], [0.04, 5.264, 9.784], [0.037, 0.07, 9.782], [1.538, 2.666, 9.803], [6.152, 5.329, 10.066], [0.044, 7.042, 10.358], [3.11, 7.177, 10.357], [6.074, 1.774, 10.358], [1.643, 4.441, 10.429], [3.024, 1.69, 10.434], [-0.048, 1.867, 10.437], [-1.468, 4.34, 10.437], [-3.023, 7.217, 10.438], [4.49, 4.434, 10.438], [2.048, 0.532, 12.319], [3.119, 4.18, 12.319], [-0.567, 3.292, 12.322], [5.687, 1.884, 12.544], [3.393, 7.456, 12.544], [0.138, 6.653, 12.545], [0.172, 1.093, 13.88], [3.583, 2.274, 13.882], [0.848, 4.638, 13.892], [1.536, 7.995, 14.086], [4.019, 5.715, 14.108], [-1.682, 6.983, 14.109], [6.881, 3.295, 14.11], [1.535, 2.666, 15.227], [-3.758, 7.234, 15.329], [4.84, 3.793, 15.328], [-1.096, 4.968, 15.332], [7.512, 1.496, 15.433], [4.174, 0.437, 15.433], [2.146, 6.067, 15.435], [5.496, 1.932, 16.764], [-0.389, 3.065, 16.719], [6.147, 5.331, 16.718], [3.532, 7.594, 16.766], [2.844, 4.133, 16.719], [0.19, 6.465, 16.765], [2.153, 0.801, 16.719], [1.532, 7.993, 18.315], [0.22, 1.151, 18.302], [6.827, 3.441, 18.302], [4.174, 5.685, 18.302], [3.506, 2.283, 18.302], [0.88, 4.563, 18.303], [-1.783, 6.86, 18.303], [5.487, 1.912, 19.876], [-0.437, 3.055, 19.883], [6.152, 5.327, 19.882], [3.515, 7.609, 19.872], [2.854, 4.178, 19.881], [0.206, 6.467, 19.877], [2.19, 0.769, 19.881], [7.468, 1.522, 21.224], [1.532, 2.665, 21.245], [-1.103, 4.949, 21.252], [-3.739, 7.231, 21.23], [4.831, 3.81, 21.242], [2.193, 6.09, 21.224], [4.172, 0.382, 21.235], [1.546, 7.992, 22.58], [0.209, 1.135, 22.584], [6.808, 3.41, 22.593], [4.165, 5.722, 22.583], [3.514, 2.284, 22.59], [0.89, 4.578, 22.594], [-1.772, 6.862, 22.593], [5.493, 1.857, 24.173], [-0.414, 3.017, 24.17], [6.111, 5.319, 24.169], [3.511, 7.611, 24.217], [2.891, 4.211, 24.174], [0.228, 6.508, 24.169], [2.152, 0.782, 24.174]]}, "structure_relaxed_in_r2scan": {"lattice_angstrom": [[9.227, 0.0, 0.0], [-4.614, 7.991, 0.0], [1.973, 3.169, 40.602]], "species": ["Ti", "Ti", "Ti", "Ti", "Ti", "Ti", "Ti", "P", "P", "P", "P", "P", "P", "P", "Ti", "Ti", "Ti", "Ti", "Ti", "Ti", "Ti", "C", "C", "C", "C", "C", "C", "C", "C", "C", "Si", "Si", "Si", "Si", "Si", "Si", "Si", "Si", "Si", "C", "C", "C", "C", "C", "C", "C", "C", "C", "Si", "Si", "Si", "Si", "Si", "Si", "Si", "Si", "Si", "C", "C", "C", "C", "C", "C", "C", "C", "C", "Si", "Si", "Si", "Si", "Si", "Si", "Si", "Si", "Si", "C", "C", "C", "C", "C", "C", "C", "C", "C", "Si", "Si", "Si", "Si", "Si", "Si", "Si", "Si", "Si", "C", "C", "C", "C", "C", "C", "C", "C", "C", "Si", "Si", "Si", "Si", "Si", "Si", "Si", "Si", "Si", "C", "C", "C", "C", "C", "C", "C", "C", "C", "Si", "Si", "Si", "Si", "Si", "Si", "Si", "Si", "Si", "C", "C", "C", "C", "C", "C", "C", "C", "C", "Si", "Si", "Si", "Si", "Si", "Si", "Si", "Si", "Si", "C", "C", "C", "C", "C", "C", "C", "C", "C", "Si", "Si", "Si", "Si", "Si", "Si", "Si", "Si", "Si", "C", "C", "C", "C", "C", "C", "C", "C", "C", "Si", "Si", "Si", "Si", "Si", "Si", "Si", "Si", "Si", "P", "P", "P", "P", "P", "P", "Ti", "Ti", "Ti", "Ti", "Ti", "Ti", "Ti", "P", "P", "P", "P", "P", "P", "P", "Ti", "Ti", "Ti", "Ti", "Ti", "Ti", "Ti", "P", "P", "P", "P", "P", "P", "P", "Ti", "Ti", "Ti", "Ti", "Ti", "Ti", "Ti", "P", "P", "P", "P", "P", "P", "P", "Ti", "Ti", "Ti", "Ti", "Ti", "Ti", "Ti", "P", "P", "P", "P", "P", "P", "P"], "cartesian_positions_angstrom": [[5.396, 3.713, -14.97], [4.85, 0.15, -14.97], [8.207, 1.457, -14.972], [-3.078, 7.104, -14.9], [2.833, 5.935, -14.858], [2.193, 2.592, -14.858], [-0.393, 4.81, -14.857], [6.15, 1.777, -13.621], [2.963, 0.573, -13.551], [4.18, 7.613, -13.553], [-2.53, 5.141, -13.554], [0.12, 2.877, -13.36], [0.893, 6.447, -13.355], [3.601, 3.999, -13.349], [1.536, 4.436, -12.246], [-1.217, 6.42, -12.083], [1.186, 1.052, -12.1], [4.634, 5.841, -12.085], [4.773, 0.833, -11.879], [7.654, 1.05, -11.876], [6.03, 3.443, -11.876], [0.008, 5.326, -10.43], [3.068, 5.32, -10.431], [1.533, 2.671, -10.431], [-1.518, 7.974, -10.421], [0.002, 0.022, -10.419], [6.127, 5.32, -10.419], [7.634, 2.659, -10.388], [4.645, 2.619, -10.388], [6.173, 0.048, -10.387], [-1.52, 4.44, -9.807], [3.067, 7.086, -9.808], [-3.076, 7.103, -9.808], [3.064, 1.791, -9.81], [-0.01, 1.83, -9.763], [0.055, 7.082, -9.758], [4.568, 4.402, -9.761], [1.538, 4.437, -9.734], [6.15, 1.775, -9.646], [-3.076, 7.103, -7.901], [-1.544, 4.441, -7.894], [3.08, 7.107, -7.894], [3.078, 1.769, -7.895], [-0.006, 1.781, -7.873], [4.61, 4.43, -7.872], [0.008, 7.104, -7.871], [1.538, 4.439, -7.862], [6.151, 1.775, -7.801], [-1.541, 6.215, -7.26], [4.615, 6.216, -7.261], [1.539, 0.885, -7.261], [-0.009, 3.556, -7.243], [1.548, 6.219, -7.242], [3.075, 3.539, -7.243], [4.601, 0.883, -7.229], [7.699, 0.878, -7.23], [6.154, 3.564, -7.23], [1.542, 6.216, -5.349], [4.61, 0.886, -5.341], [3.076, 3.547, -5.35], [4.614, 6.214, -5.358], [7.693, 0.884, -5.341], [6.153, 3.555, -5.341], [-1.537, 6.215, -5.357], [1.538, 0.887, -5.358], [-0.003, 3.553, -5.35], [3.08, 7.101, -4.723], [6.152, 1.775, -4.724], [4.613, 4.44, -4.725], [-3.076, 7.103, -4.73], [0.002, 1.775, -4.725], [-1.538, 4.442, -4.723], [-0.001, 7.101, -4.725], [3.073, 1.773, -4.723], [1.538, 4.439, -4.726], [3.076, 7.103, -2.836], [6.152, 1.776, -2.836], [4.614, 4.44, -2.836], [-3.076, 7.103, -2.836], [0.0, 1.776, -2.836], [-1.538, 4.44, -2.836], [0.0, 7.103, -2.836], [3.076, 1.776, -2.836], [1.538, 4.44, -2.836], [0.0, 0.0, -2.205], [7.69, 2.664, -2.205], [6.152, 5.327, -2.205], [-1.538, 7.991, -2.205], [1.538, 2.664, -2.205], [0.0, 5.327, -2.205], [1.538, 7.991, -2.205], [4.614, 2.664, -2.205], [3.076, 5.327, -2.205], [0.0, 0.0, -0.312], [7.69, 2.664, -0.312], [6.152, 5.327, -0.312], [-1.538, 7.991, -0.312], [1.538, 2.664, -0.312], [0.0, 5.327, -0.312], [1.538, 7.991, -0.312], [4.614, 2.664, -0.312], [3.076, 5.327, -0.312], [3.076, 7.103, 0.312], [6.152, 1.776, 0.312], [4.614, 4.44, 0.312], [-3.076, 7.103, 0.312], [0.0, 1.776, 0.312], [-1.538, 4.44, 0.312], [0.0, 7.103, 0.312], [3.076, 1.776, 0.312], [1.538, 4.44, 0.312], [3.076, 7.103, 2.199], [6.152, 1.776, 2.199], [4.614, 4.44, 2.199], [-3.076, 7.103, 2.199], [0.0, 1.776, 2.199], [-1.538, 4.44, 2.199], [0.0, 7.103, 2.199], [3.076, 1.776, 2.199], [1.538, 4.44, 2.199], [1.538, 6.215, 2.83], [4.614, 0.888, 2.83], [3.076, 3.552, 2.83], [4.614, 6.215, 2.83], [7.69, 0.888, 2.83], [6.152, 3.552, 2.83], [-1.538, 6.215, 2.83], [1.538, 0.888, 2.83], [0.0, 3.552, 2.83], [1.545, 6.215, 4.723], [4.608, 0.884, 4.723], [3.082, 3.552, 4.732], [4.615, 6.216, 4.73], [7.686, 0.897, 4.723], [6.151, 3.555, 4.729], [-1.54, 6.215, 4.729], [1.534, 0.884, 4.732], [-0.003, 3.559, 4.731], [3.08, 7.116, 5.34], [6.14, 1.777, 5.341], [4.621, 4.445, 5.361], [-3.077, 7.096, 5.36], [-0.001, 1.783, 5.347], [-1.545, 4.446, 5.36], [0.006, 7.096, 5.341], [3.072, 1.774, 5.347], [1.542, 4.44, 5.347], [0.014, 7.082, 7.225], [3.087, 7.133, 7.224], [6.121, 1.778, 7.226], [3.064, 1.768, 7.236], [-0.005, 1.795, 7.236], [1.553, 4.438, 7.236], [4.62, 4.452, 7.27], [-1.548, 4.446, 7.27], [-3.074, 7.096, 7.27], [-1.512, 7.977, 7.847], [7.658, 2.654, 7.846], [3.077, 5.365, 7.848], [1.536, 7.994, 7.852], [1.537, 2.667, 7.883], [0.017, 5.305, 7.873], [4.581, 2.667, 7.875], [0.012, 0.032, 7.873], [-3.076, 5.331, 7.944], [3.084, 5.415, 9.714], [-1.475, 7.949, 9.713], [7.611, 2.636, 9.711], [1.534, 7.996, 9.754], [4.533, 2.67, 9.777], [0.039, 5.266, 9.774], [0.034, 0.074, 9.774], [1.536, 2.667, 9.798], [6.15, 5.334, 10.025], [0.04, 7.039, 10.358], [3.112, 7.182, 10.358], [6.067, 1.779, 10.358], [1.636, 4.439, 10.44], [3.02, 1.698, 10.446], [-0.049, 1.871, 10.44], [-1.475, 4.351, 10.442], [-3.03, 7.211, 10.44], [4.499, 4.439, 10.447], [2.019, 0.531, 12.316], [3.12, 4.142, 12.318], [-0.545, 3.309, 12.312], [5.655, 1.862, 12.542], [3.406, 7.492, 12.541], [0.17, 6.63, 12.544], [0.183, 1.062, 13.918], [3.585, 2.268, 13.895], [0.849, 4.638, 13.899], [1.544, 7.991, 14.076], [4.086, 5.707, 14.047], [-1.711, 6.931, 14.054], [6.867, 3.333, 14.057], [1.535, 2.661, 15.257], [-3.756, 7.229, 15.348], [4.837, 3.783, 15.334], [-1.088, 4.958, 15.34], [7.499, 1.518, 15.395], [4.155, 0.397, 15.391], [2.193, 6.058, 15.39], [5.492, 1.899, 16.74], [-0.408, 3.055, 16.71], [6.148, 5.325, 16.702], [3.506, 7.602, 16.743], [2.846, 4.137, 16.706], [0.213, 6.465, 16.744], [2.156, 0.781, 16.71], [1.534, 7.989, 18.294], [0.213, 1.146, 18.284], [6.817, 3.43, 18.284], [4.176, 5.692, 18.286], [3.51, 2.274, 18.282], [0.886, 4.564, 18.281], [-1.769, 6.849, 18.283], [5.484, 1.905, 19.85], [-0.445, 3.048, 19.85], [6.148, 5.323, 19.851], [3.514, 7.603, 19.848], [2.857, 4.178, 19.847], [0.209, 6.462, 19.853], [2.19, 0.756, 19.846], [7.468, 1.517, 21.211], [1.534, 2.662, 21.216], [-1.102, 4.944, 21.228], [-3.736, 7.228, 21.216], [4.835, 3.804, 21.216], [2.194, 6.084, 21.212], [4.172, 0.376, 21.212], [1.535, 7.984, 22.577], [0.218, 1.142, 22.577], [6.812, 3.411, 22.585], [4.18, 5.706, 22.576], [3.516, 2.281, 22.576], [0.885, 4.569, 22.59], [-1.762, 6.851, 22.589], [5.482, 1.861, 24.144], [-0.42, 3.024, 24.142], [6.123, 5.314, 24.138], [3.513, 7.609, 24.182], [2.889, 4.199, 24.14], [0.219, 6.498, 24.139], [2.167, 0.786, 24.14]]}}], "notes_on_the_results": {"notes": ["the search could add or remove atoms at the chemical potentials given, as if from a reservoir, and the interface energy includes what that gained; had the two crystals been their only source, with pure elements left over, the same cells would give 2.32 J/m², or less if those elements reacted in turn"]}, "run_times": ["structure search with the learned potential PET-MAD, 2 runs (108 to 245 atoms): 875 to 1,821 s each on 16 vCPUs (AMD EPYC).", "r²SCAN relaxation in our DFT code, 2 runs (108 to 245 atoms): 90 to 268 s each on 16 vCPUs (AMD EPYC).", "r²SCAN single point in our DFT code (108 atoms): 270 s on 16 vCPUs (AMD EPYC).", "r²SCAN single point in our DFT code (245 atoms): 301 s on 16 vCPUs (AMD EPYC)."]}